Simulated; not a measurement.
{"formula": "Cu2Al2TeS3", "space_group": "C2", "property": "point defect", "of": {"defect": "Al on Cu's site"}, "method": {"name": "HSE06 supercell at one k-point, with the atoms held where r²SCAN left them after a search in PBEsol, and corrected for its size", "program": "VASP 6.6.1, with our DFT code for the band gap and the permittivities, and pydefect 0.10.1 for the correction"}, "notes": ["Charges from +2 to 0 were calculated, in a supercell of 48 atoms whose images lie 10.2 Å apart. There, at one mean-value k-point, away from Γ, VASP relaxed eleven defect structures with PBEsol, and then, with r²SCAN, the best at each charge that the defect held. A relaxation stops, often at its first step in the second functional, once it is predicted to gain under 4 meV more in the first or 8 meV in the second, and that gain is counted. One that runs out of steps may have up to 50 meV left. The size correction (after Kumagai and Oba) uses a static permittivity of 8.5 to 9.1 by axis.", "VASP then ran HSE06 on three of the defect's structures and on the perfect cell, with the atoms held. Those are the states that were stable in r²SCAN or might become so, and the hybrid hasn't tested any other charge. The valence-band top is the perfect cell's highest level, moved by r²SCAN's step from its k-point to the true top, and the gap of 2.4 eV is HSE06's by our DFT code. These values leave out spin–orbit coupling, which hardly changes the ground state's gap.", "Only the nearest neighbours are listed, so longer bonds may be left out.", "The remaining notes are on the crystal's structure and ground state.", "r²SCAN puts Cu's and Ag's filled d levels too high, so such a compound's gap is typically 0.6 to 1.1 eV too narrow, and can close."], "caution": "Some of these results are doubtful; see the notes after them.", "values": {"host_band_gap_eV": 2.38, "stable_charges": [2, 0], "further_charges_may_be_stable": true, "transition_levels": [{"charges": "+2/0", "above_valence_band_eV": 1.32, "below_conduction_band_eV": 1.06}]}, "structure": {"cell": {"a": 12.073, "b": 5.477, "c": 5.485, "beta": 116.09}, "sites": [["Cu", "4c", 0.1373, 0, 0.8612], ["Al", "4c", 0.1321, 0.5441, 0.4006], ["Te", "2a", 0, 0.2658, 0], ["S", "2b", 0, 0.7727, 0.5], ["S", "4c", 0.25, 0.2785, 0.7402]], "relaxed_in": "r²SCAN", "starting_structure": "a calculated one from the Open Quantum Materials Database"}, "ground_state": {"method": "r²SCAN", "program": "our DFT code", "energy_above_hull_meV_per_atom": 46, "magnetic_order": "none"}, "notes_on_the_results": {"notes": ["As the Fermi level rises through the gap, the defect's charge goes from +2 to 0. (+2/0) lies 1.32 eV above the valence-band top and 1.06 eV below the conduction-band bottom. It takes more than one electron at once (negative U), and there the charge +1 lies 0.11 eV higher. No negative state was found to be stable in the gap.", "Counting from the valence-band top, the study from r²SCAN's energies, in the same gap, has (+2/0) at 1.46 eV.", "At a charge of +2, it has 3 S at 2.30 Å and 1 Te at 2.54 Å, where Cu had 3 S at 2.31 to 2.34 Å and 1 Te at 2.56 Å. At a charge of 0, it has 3 S at 2.47 Å, 1 Al at 2.58 Å and 1 Te at 2.88 Å, where Cu had 3 S at 2.31 to 2.34 Å and 1 Te at 2.56 Å, and lies 0.6 Å off the site.", "No run was made at a negative charge, since the search stops where PBEsol shows no level of the defect's own for more electrons, so such a state isn't ruled out."], "on_the_method": {"known_error": "This sort of defect wasn't checked systematically, but donors' levels deeper than 0.1 eV were 0.3 eV from measured ones on average, and anion vacancies' 0.5 eV."}}, "run_times": {"this_property": ["Our DFT code, r²SCAN single point (8 atoms, 60 k-points): 9 s on 4 vCPUs (AMD EPYC).", "Our DFT code, HSE06 single point with band energies (8 atoms, 60 k-points, bands at 4 k-points): 75 s on 16 vCPUs (AMD EPYC).", "Our DFT code, r²SCAN single point with band energies (8 atoms, 128 k-points, bands at 4 k-points): 7 s on 4 vCPUs (AMD EPYC).", "Our DFT code, r²SCAN DFPT Γ-point phonons, permittivity and Born charges with their ground state (8 atoms, 96 k-points, further k-points of its own for the field's response): 49 s on 16 vCPUs (AMD EPYC).", "pydefect, finite-size charge corrections, 10 runs: 2 s each on 4 vCPUs, summing to 20 s.", "Its runs, timed or not, include those on the perfect crystal, and the semilocal search for the defect's structures."]}}